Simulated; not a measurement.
{"formula": "NaPb2IO6", "space_group": "Fm-3m", "property": "band gap under pressure", "method": {"name": "r²SCAN, from cells of slightly less and more volume with the shape and atoms relaxed, at 0 K", "program": "dft", "known_error": "In our tests of r²SCAN on nine mostly stiff crystals without moments, the gap's dE/d ln V was on average 1.0 eV from the measured one and its dE/dP 7 meV per GPa, though a soft crystal's error per GPa can be many times that."}, "notes": ["The slopes leave out spin–orbit coupling, which can change them.", "The remaining notes are on the crystal's structure and ground state.", "A real form can lie above another if it is made at high pressure or temperature. DFT can also misrank two forms, as r²SCAN puts rutile above anatase, and hcp Co above bcc.", "The gap in r²SCAN is typically 20 to 30% too narrow, by our tests.", "With spin–orbit coupling a gap in r²SCAN is usually too narrow, so it needn't be nearer the real one than the gap without."], "caution": "Some of these results are doubtful; see the notes after them.", "values": {"gap_slope_with_pressure_meV_per_GPa": 45.2, "gap_slope_with_log_volume_eV": -4.46, "least_direct_gap_slope_with_log_volume_eV": -4.46, "hydrostatic_bulk_modulus_GPa": 98.7}, "structure": {"cell": {"a": 8.165}, "sites": [["Na", "4a", 0, 0, 0], ["Pb", "8c", 0.25, 0.25, 0.25], ["I", "4b", 0.5, 0.5, 0.5], ["O", "24e", 0.2707, 0, 0]], "relaxed_in": "r²SCAN", "starting_structure": "a calculated one from the Materials Project"}, "ground_state": {"method": "r²SCAN", "program": "dft", "energy_above_hull_meV_per_atom": 31, "band_gap_eV": 3.43, "band_gap_with_spin_orbit_eV": 3.03, "magnetic_order": "none"}, "notes_on_the_results": {"notes": ["With 2% less and more volume (steps of 0.02 in ln V), and the shape and atoms relaxed, the pressure changes by +2.07 and −1.87 GPa, which is a bulk modulus of 98.7 GPa.", "The r²SCAN gap changes by +89 meV when squeezed and by −89 meV when stretched, so dE/d ln V is −4.46 eV and dE/dP is 45.2 meV per GPa.", "The gap stays direct, so the least direct gap has nearly the same slope.", "Its elastic constants didn't settle whether the structure is mechanically stable, and these results are for it with its symmetry kept.", "The remaining notes are on the crystal's structure and ground state.", "The crystal lies 31 meV per atom above another structure of this formula, one from the Materials Project in space group P2_1/c."]}, "run_times": {"this_property": ["r²SCAN relaxation in a fixed cell, 3 runs (10 atoms, 7×7×7 k-mesh): from 9 s (1 step) to 15 s (3 steps) on 4 vCPUs (AMD EPYC), summing to 37 s.", "r²SCAN single point with band energies, 3 runs (10 atoms, 4×4×4 k-mesh, bands at 23 k-points): 6 to 7 s each on 4 vCPUs (AMD EPYC), summing to 19 s.", "Together these used 3.7 vCPU-minutes."]}}